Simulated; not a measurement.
{"formula": "Si5O(PO4)6", "space_group": "R-3", "property": "large polarons", "method": {"name": "r²SCAN, by Fröhlich's model and Feynman's solution of it, from the band masses, the Born charges and the vibrations at Γ", "program": "dft", "known_error": "In our tests on six simple semiconductors and halides, the electrons' coupling lay within 20% of the value that follows from measurements in five (listed by Devreese, arXiv:cond-mat/0004497) and was half of it in CuCl (whose measured phonon we took from memory), and holes, edges of d or f bands and compounds of Pb, Bi or Po weren't tested."}, "notes": ["Masses are in electron masses, at the polar phonons' energy from each band edge, and α is the Fröhlich coupling. The model leaves out short-range forces, which can trap a carrier whatever its α.", "The remaining notes are on the crystal's structure and ground state.", "The gap in r²SCAN is typically 20 to 30% too narrow, by our tests."], "caution": "Some of these results are doubtful; see the notes after them.", "values": {"electron_frohlich_coupling": 1.91, "electron_polaron_binding_meV": 207, "electron_polaron_mass_m_e": 0.79, "hole_frohlich_coupling": 6.01, "hole_polaron_binding_meV": null, "hole_polaron_mass_m_e": null, "mean_longitudinal_polar_phonon_meV": 106}, "structure": {"cell": {"a": 7.868, "c": 24.196}, "sites": [["Si", "3a", 0, 0, 0], ["Si", "6c", 0, 0, 0.1799], ["Si", "6c", 0, 0, 0.4342], ["P", "18f", 0.0191, 0.2856, 0.9075], ["O", "3b", 0, 0, 0.5], ["O", "18f", 0.0206, 0.8188, 0.4101], ["O", "18f", 0.0647, 0.2092, 0.9593], ["O", "18f", 0.0804, 0.8742, 0.7783], ["O", "18f", 0.0828, 0.87, 0.1374]], "relaxed_in": "r²SCAN", "starting_structure": "a calculated one from the Materials Project"}, "ground_state": {"method": "r²SCAN", "program": "dft", "energy_above_hull_meV_per_atom": 0, "magnetic_order": "none"}, "notes_on_the_results": {"notes": ["ε∞ is 2.43 and ε₀ is 5.24, and 1/ε∞ − 1/ε₀, as a mean over directions, is 0.221. The longitudinal polar modes that screen most lie between 63 and 159 meV.", "Electrons, at Γ: the conductivity mass is 0.55, and α uses ⟨√m⟩² = 0.55. Summed over the polar modes, α is 1.91, and with a mean phonon of 106 meV the length √(ħ/2mω) is 8.1 Å. The polaron is bound by 207 meV, and its mass is 0.79.", "Holes, at Γ: the conductivity mass is 6.0, and α uses ⟨√m⟩² = 5.5, over 2 bands. Summed over the polar modes, α is 6.01, and with a mean phonon of 106 meV the length √(ħ/2mω) is 2.6 Å. The polaron is bound by 711 meV, and its mass is 46. The bands' mixing, which is left out, would make the polaron heavier. By direction and band, the masses run from about 2.8 to 14 or more, so one mass stands for them only roughly. The polaron's binding and mass count as no value, since so strongly coupled a carrier may well trap itself and hop, which a large polaron's model doesn't describe."]}, "run_times": {"this_property": ["r²SCAN DFPT Γ-point phonons, permittivity and Born charges with their ground state (36 atoms, 25 k-points, further k-points of its own for the field's response): 82 s on 16 vCPUs (AMD EPYC).", "r²SCAN single point with band energies, 2 runs (36 atoms, 25 k-points): 10 s (bands at 21 k-points) and 21 s (bands at 77 k-points) on 16 vCPUs (AMD EPYC).", "Together these used 30 vCPU-minutes."]}}